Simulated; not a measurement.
{"formula": "Be2Am2GeO7", "space_group": "P-42_1m", "property": "magnetic ordering temperature, exchange couplings and magnons", "method": {"name": "r²SCAN fit to collinear orders' energies, with a classical Monte Carlo", "program": "The DFT code and UppASD 6.0.2", "known_error": "Our tests had too few crystals with such spins to give its error."}, "notes": ["These values belong to the calculated collinear order, which may well not be the real one, and another order would have others.", "The couplings are from the energies of collinear orders, with the relaxed crystal held. 20 runs were made, in cells of up to 48 atoms. The k-meshes have 32 to 72 points.", "The Curie–Weiss temperature is much rougher than an ordering temperature, and can have the wrong sign where couplings compete.", "With the same couplings, quantum spins S would have mean-field and Curie–Weiss temperatures (S + 1)/S times as large as these classical ones.", "The remaining notes are on the crystal's structure and ground state.", "Nearly all the compounds of Am from which the hull is built are copies of like elements' compounds, so a missing competing phase is likelier than usual.", "A partly filled 5f shell has several states in r²SCAN, and a calculation can end in one that is up to 0.1 eV per atom above the lowest, with another gap and another ranking of the magnetic orders. In our tests against measurement, r²SCAN bound trivalent americium too weakly, by about 0.8 eV for each Am atom, and tetravalent by 0.4. So it can make americium divalent where it really isn't.", "The ground state's moments on americium are the spins alone, without the orbital moments that spin–orbit coupling brings. In trivalent americium, the usual kind, the orbital moment cancels the spin, so americium may really have no moment.", "r²SCAN puts the filled 5f levels of americium too high and the empty ones too low, so the real gap may be much wider than r²SCAN's, as it was by 1.5 to 2 eV in our tests of three dioxides.", "The ground state's two gaps alone don't show whether spin–orbit coupling has inverted the bands.", "With spin–orbit coupling a gap in r²SCAN is usually too narrow, unless the bands are inverted, so it needn't be nearer the real one than the gap without.", "r²SCAN can choose the wrong magnetic order, or give one to a crystal that really has none."], "caution": "Some of these results are doubtful; see the notes after them.", "values": {"curie_temperature_K": null}, "structure": {"cell": {"a": 7.563, "c": 4.895}, "sites": [["Be", "4e", 0.1341, 0.6341, 0.0408], ["Am", "4e", 0.3405, 0.8405, 0.4999], ["Ge", "2a", 0, 0, 0], ["O", "2c", 0, 0.5, 0.1731], ["O", "4e", 0.142, 0.642, 0.7181], ["O", "8f", 0.077, 0.826, 0.2032]], "relaxed_in": "r²SCAN", "starting_structure": "a guess, made by putting other elements into another crystal's structure, with its cell estimated from like compounds, by learned potentials and a fit to DFT's volumes"}, "ground_state": {"method": "r²SCAN", "program": "dft", "energy_above_hull_meV_per_atom": 0, "magnetic_order": "ferromagnetic", "kind_of_order_is_decided_in_this_method": false}, "notes_on_the_results": {"notes": ["The fit is too poor for any of the figures below to be given as a value. Such a misfit comes from couplings of more than two spins, from orbitals that are filled differently in different orders, or from longer couplings than could be fitted.", "They are fitted to E = −Σ J e·e over pairs of unit vectors, so a positive J favours parallel spins. There are 7 couplings, out to 7.3 Å, which take in those of longer bonds. Of the couplings, 4 are too small to tell from none, and taken as none. The fit has no separate term for one bond within that reach, at 6.34 Å, so its coupling is either missing or taken in by others. The fit misses the energies by 1.6 meV per spin, where those energies span 15 meV per spin. The spins are Am 6.0 μB, by the orders' net moments. Spin–orbit coupling is left out, and the functional describes the f moments of Am badly, so what follows may be far from the truth.", "The chief couplings in meV, each with the first atom's number of such neighbours: Am–Am +6.90 (1 at 3.41 Å), +1.39 (4 at 4.02 Å), +1.26 (2 at 5.97 Å).", "All of one atom's couplings add up to: Am +15.0 meV.", "In the model this order is stable against every small turn, so no spiral, canting or other order lies lower.", "In a classical Monte Carlo (UppASD) it orders at 35 K, against 58 K in mean field. The Curie–Weiss temperature is +58 K for these classical spins.", "Magnons, by UppASD's linear spin-wave theory without anisotropy: their band is 8.3 meV wide, and the stiffness D of ħω = Dq² is 11 meV Å². That is an exchange stiffness A of 0.38 pJ/m.", "The remaining notes are on the crystal's structure and ground state.", "The magnetic order is undecided, since the lowest states are too close to rank with confidence.", "The gap depends on the order: in r²SCAN and on the same k-points, another state, with a net moment of 6.0 μB per formula unit, has a gap that is 0.09 eV wider."]}, "run_times": {"this_property": ["r²SCAN single point, 19 runs (spin-polarised): from 71 s (24 atoms, 72 k-points) to 25 min (48 atoms, 32 k-points) on 16 vCPUs, summing to 2.2 h.", "r²SCAN single point (24 atoms, 72 k-points, spin-polarised): 3.4 min on 4 vCPUs (Intel Xeon).", "UppASD, classical Heisenberg Monte Carlo temperature scan with the model's ground state and spin waves (4 spins and 14 couplings per cell, supercells of some thousands of spins): 20 s on 16 vCPUs (AMD EPYC).", "Together these used 36 vCPU-hours."]}}